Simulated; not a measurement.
{"formula": "TiV3O9", "space_group": "Cc", "property": "refractive index and optical absorption", "method": {"name": "r²SCAN+U by independent particles, moved to HSE06's gap, without excitons, local fields, phonons or spin–orbit coupling", "program": "dft", "known_error": "We have no test on magnets, and in our tests on 54 other crystals with direct gaps over 1.2 eV, it missed the refractive index measured below the gap by 3% on average."}, "notes": ["HSE06 can hold up moments and open a false gap in a compound that is really a metal, as many with one d electron or a mixed valence are.", "The onsets share the error of HSE06's gap. In our tests on seven magnetic oxides of Ti or V, HSE06's gap was 0.9 to 2.2 eV wider than the measured one.", "The remaining notes are on the crystal's structure and ground state.", "r²SCAN+U can choose the wrong magnetic order, or give one to a crystal that really has none.", "A U can give moments to a compound with one d electron that really has none, as it does the metal SrVO₃, and VO₂, whose ions really pair."], "caution": "Some of these results are doubtful; see the notes after them.", "structure": {"cell": {"a": 14.106, "b": 6.979, "c": 10.124, "beta": 126.38}, "sites": [["Ti", "4a", 0, 0.2448, 0], ["V", "4a", 0.122, 0.4045, 0.813], ["V", "4a", 0.2529, 0.0284, 0.7527], ["V", "4a", 0.3684, 0.3984, 0.6767], ["O", "4a", 0.016, 0.355, 0.8392], ["O", "4a", 0.0832, 0.4531, 0.1502], ["O", "4a", 0.1428, 0.1008, 0.0914], ["O", "4a", 0.1919, 0.1824, 0.8141], ["O", "4a", 0.2449, 0.4921, 0.5018], ["O", "4a", 0.3278, 0.1636, 0.6968], ["O", "4a", 0.3495, 0.1224, 0.4046], ["O", "4a", 0.4087, 0.4691, 0.3404], ["O", "4a", 0.4776, 0.381, 0.6549]], "relaxed_in": "r²SCAN+U (U = 1.4 eV on Ti and 1 eV on V)", "starting_structure": "a calculated one from the Alexandria database"}, "values": {"refractive_index_at_long_wavelengths": 2.26, "electronic_permittivity": 5.11, "refractive_index_at_589_nm": 2.93, "refractive_index_at_589_nm_by_polarisation": {"at 14° from a": 2.52, "along b": 3.11, "at 23° from c": 3.13}, "birefringence_at_long_wavelengths": 0.12, "birefringence_at_589_nm": 0.613, "abbe_number": null, "onset_of_direct_absorption_at_1_per_μm_eV": 1.74, "onset_above_band_gap_eV": 0.31, "onset_of_direct_absorption_at_10_per_μm_eV": 2.06, "direct_absorption_at_589_nm_per_μm": 14, "efficiency_of_an_ideal_solar_cell_0.5_μm_thick_by_direct_absorption_percent": 23.2}, "ground_state": {"method": "r²SCAN+U", "program": "dft", "energy_above_hull_meV_per_atom": 45, "magnetic_order": "ferromagnetic", "kind_of_order_is_decided_in_this_method": false}, "notes_on_the_results": {"notes": ["Every transition is moved up by 1.05 eV, which makes the least direct gap 1.59 eV, as in HSE06. The band gap in HSE06 is 1.43 eV, and without phonons nothing is absorbed between the two.", "The transition across r²SCAN+U's least direct gap, at Γ, is forbidden or nearly so: its Kane energy 2|p|²/m is under 0.01 eV. The first transition at that point whose mean Kane energy is 1 eV or more lies 2.55 eV higher.", "Some polarisation reaches 1 per μm at 1.70 eV, and at 1.78 eV all of them do, a spread of 0.08 eV. The first polarisation lies along b and the last at 13° from a, 90° apart.", "Up to 9 eV, the mean ε₂, smoothed, has peaks of 4.5 at 2.2 eV and 7.0 at 4.9 eV.", "Light of 589 nm lies above the direct gap, so the index there is the real part of a complex one, which we haven't tested and which can change fast with the wavelength. The mean index doesn't rise from 656 nm to 486, where it is 2.66 and 1.92, so it has no Abbe number.", "Sunlight (AM1.5G) offers 31.7 mA/cm² above the band gap of 1.43 eV, of which a film 500 nm thick on a mirror, with no reflection at its front, absorbs 22.4 by direct transitions. With only the radiative loss of a perfect absorber with that gap, a film's efficiency would be 23.2%. That is as uncertain as the absorption near the edge.", "The shift exceeds the gap that it corrects, so the strength of the absorption near the edge is uncertain. Where that absorption is strong, the index is uncertain too, even at long wavelengths. In a magnet one shift for all transitions is crude, and those within an ion's own shell, which colour many such crystals, are missing.", "The remaining notes are on the crystal's structure and ground state.", "The magnetic order is undecided, since the lowest states are too close to rank with confidence."]}, "run_times": {"this_property": ["HSE06 single point with band energies (26 atoms, 18 k-points, bands at 2 k-points, spin-polarised): 93 s on 16 vCPUs (AMD EPYC).", "r²SCAN+U single point with independent-particle optics, 2 runs (26 atoms, 108 k-points, spin-polarised): 1.9 min (1 k-point for the optics, 75 empty bands) and 26 min (124 empty bands) on 16 vCPUs (AMD EPYC).", "Together these used 8.0 vCPU-hours."]}}